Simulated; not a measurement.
{"formula": "Cs4Mg3H10", "space_group": "Cmce", "property": "point defect", "of": {"defect": "Al on Mg's site", "site": ["Mg", "4a", 0, 0, 0]}, "method": {"name": "r²SCAN supercell at one k-point, searched from several starting structures in PBEsol, corrected for its size, and set against HSE06's band edges", "program": "VASP 6.6.1, with our DFT code for the band edges and the permittivity, and pydefect 0.10.1 for the correction"}, "notes": ["Charges from +1 to −1 were calculated, in a supercell of 102 atoms whose images lie 11.9 Å apart. There, at one mean-value k-point, away from Γ, VASP relaxed eleven defect structures with PBEsol, and then, with r²SCAN, the best at each charge that the defect held. A relaxation stops, often at its first step in the second functional, once it is predicted to gain under 4 meV more in the first or 8 meV in the second, and that gain is counted. One that runs out of steps may have up to 50 meV left. The size correction (after Kumagai and Oba) uses a static permittivity of 7.1 to 9.8 by axis. Of two sites it is on the one that is lowest at a charge of +1, by 0.21 eV in PBEsol. Its other charges were started only there, and on another site its levels may differ.", "The remaining notes are on the crystal's structure and ground state.", "The measured crystal that matches it was made under high pressure, and may be only metastable at normal pressure.", "The gap in r²SCAN is typically 20 to 30% too narrow, by our tests."], "caution": "Some of these results are doubtful; see the notes after them.", "structure": {"cell": {"a": 6.236, "b": 14.729, "c": 13.708}, "sites": [["Cs", "8f", 0, 0.0464, 0.3609], ["Cs", "8f", 0, 0.2459, 0.1056], ["Mg", "4a", 0, 0, 0], ["Mg", "8f", 0, 0.1168, 0.8441], ["H", "8e", 0.25, 0.3918, 0.25], ["H", "8f", 0, 0.0235, 0.1416], ["H", "8f", 0, 0.2553, 0.3535], ["H", "16g", 0.2056, 0.0945, 0.9603]], "relaxed_in": "r²SCAN", "starting_structure": "a measured one, of the deuterated compound, from the Crystallography Open Database"}, "values": {"host_band_gap_eV": 4.27, "stable_charges": [1, 0], "further_charges_may_be_stable": true, "transition_levels": [{"charges": "+1/0", "above_valence_band_eV": null, "below_conduction_band_eV": null}], "formation_energy_with_fermi_level_at_valence_band_top_eV": {"+1": -2.33, "0": null, "-1": 5.93}, "formation_energy_with_fermi_level_in_mid_gap_eV": -0.2, "growth_for_these_energies": {"chemical_potentials_from_elements_at_0_K_eV": {"Al": -0.05, "Mg": 0.0}, "in_equilibrium_with": ["elemental Cs", "elemental Mg", "solid Cs₂Al₃ (structure by analogy)"]}, "unpaired_electrons": {"+1": 0, "0": 1}}, "ground_state": {"method": "r²SCAN", "program": "our DFT code", "energy_above_hull_meV_per_atom": 0, "magnetic_order": "none"}, "notes_on_the_results": {"notes": ["Aligned by the mean electrostatic potential, HSE06's valence-band top lies 0.42 eV below r²SCAN's, and its conduction-band bottom 0.11 eV above r²SCAN's, whose gap is 3.75 eV with the supercell's settings. Unless it is said below, a deep level stays put while those edges move, so its depth changes by that edge's shift.", "It isn't known whether the defect can turn negative.", "At a charge of +1, it has 6 H at 1.75 to 1.78 Å, where Mg had 6 H at 1.97 Å. At a charge of 0 the defect has the localised electron. 31% of its orbital is on one Al, with 26% in all on two Mg nearby. The Al's 6 bonds to H, of 1.75 to 1.78 Å, lengthen by between 0.04 and 0.07 Å. Farther out, two H at 3.94 Å move most, by 0.33 Å outwards.", "At a charge of −1 it or the atoms near it can rearrange, but the best such structure that was found misses being stable by 0.43 eV where it comes nearest: it has 6 H at 1.87 Å, where Mg had 6 H at 1.97 Å.", "By these energies the crystal can't form from H₂ at 1000 K and 1 bar (−0.71 eV for H), so the growth that needs the least of that gas is taken, whether or not it is the best.", "The following capture's numbers are only for information, and aren't settled, since the energy of one of its two charges isn't. At a charge of 0 the defect can capture a hole from the valence-band top, which frees 3.57 eV. The atoms then move, by 3.4 amu^½ Å in mass-weighted distance, and give 0.69 eV to phonons, so the emission peaks at 2.88 eV. Of that relaxation, 0.27 eV is the correction for the cell's size, mostly for the ions' polarisation beyond it. The motion and its forces are only those within the cell. By the forces that set off that motion, the phonons' mean energy is 103 meV, and so the Huang–Rhys factor is 6.7. That makes the band 0.63 eV wide at half its height in the cold, and 0.64 eV at 300 K. The two states' parabolas cross 3.0 eV up, which is the classical barrier to capture without light. Any error in HSE06's gap passes into these energies.", "At a charge of 0 the electron is loosely trapped. In our tests such ones came out up to 1.1 eV deeper than in HSE06, so that charge's energy and levels aren't settled.", "These numbers aren't settled, and are only for information. With the Fermi level at the valence-band top, the formation energy came out at 1.23 eV at a charge of 0. A localised carrier's energy is from an orbital of the distorted cell without it, and moves with its band edge from r²SCAN to HSE06. Counted from the valence-band top, the runs put the level (+1/0) at 3.57 eV.", "With the Fermi level less than 2.33 eV above the valence-band top its energy is below zero, so it would form until it had pushed the Fermi level back.", "Only the nearest neighbours are listed, so longer bonds may be left out. HSE06 often makes so wide a gap too narrow, by a few tenths of an eV or, in the widest, by over 2 eV, so levels may lie further from one edge or both than is given, and one just inside the true gap may be missed. The edges' error also passes into the formation energies of charged states, and of those with a shallow or localised carrier."], "on_the_method": {"known_error": "Twenty donors' levels were 0.15 eV from measured ones on average, but the seven deeper than 0.1 eV were 0.4 off and the worst 1.4; formation energies were 0.5 eV off for Schottky and Frenkel pairs, nearly all in halides, and a like calculation of neutral oxygen vacancies was 0.8 eV off."}}, "run_times": {"this_property": ["Our DFT code, r²SCAN single point (34 atoms, 16 k-points): 19 s on 4 vCPUs (Intel Xeon).", "Our DFT code, HSE06 single point with band energies (34 atoms, 12 k-points, bands at 2 k-points): 2.5 min on 16 vCPUs (AMD EPYC).", "Our DFT code, r²SCAN single point with band energies (34 atoms, 40 k-points, bands at 4 k-points): 7 s on 16 vCPUs (AMD EPYC).", "Our DFT code, r²SCAN DFPT Γ-point phonons, permittivity and Born charges with their ground state (34 atoms, 16 k-points, further k-points of its own for the field's response): 74 s on 16 vCPUs (AMD EPYC).", "pydefect, finite-size charge corrections, 14 runs: 2 to 4 s each on 4 vCPUs (AMD EPYC), summing to 41 s.", "Its runs, timed or not, include those on the perfect crystal, and any on an element, but not those behind its hull of competing phases."]}}